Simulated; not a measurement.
{"formula": "BiAuS2", "space_group": "P1", "property": "refractive index and optical absorption", "method": {"name": "r²SCAN with spin–orbit coupling, by independent particles, with the shift that would give HSE06's gap without the coupling, and without excitons, local fields or phonons", "program": "dft", "known_error": "In our tests it missed 15 measured gaps of compounds of Tl, Pb or Bi by 0.4 eV on average, mostly too low, and eight refractive indices were 4% too high."}, "notes": ["Each transition is smeared by 0.1 eV, which limits how well an onset is placed.", "The remaining notes are on the crystal's structure and ground state.", "The ground state's two gaps alone don't show whether spin–orbit coupling has inverted the bands.", "Without spin–orbit coupling, the gap in r²SCAN+rVV10 of a compound of Pb, Bi or Po can be far wider than the real one, as it is in PbTe and Bi₂Te₃.", "With spin–orbit coupling a gap in r²SCAN+rVV10 is usually too narrow, unless the bands are inverted, so it needn't be nearer the real one than the gap without."], "caution": "Some of these results are doubtful; see the notes after them.", "values": {"refractive_index_at_long_wavelengths": 3.48, "electronic_permittivity": 12.1, "refractive_index_at_589_nm": 4.3, "refractive_index_at_589_nm_by_polarisation": {"at 22° from b": 4.02, "at 13° from c": 4.34, "at 13° from a": 4.55}, "birefringence_at_long_wavelengths": 0.133, "birefringence_at_589_nm": 0.532, "abbe_number": null, "onset_of_direct_absorption_at_1_per_μm_eV": 1.05, "onset_above_band_gap_eV": 0.21, "onset_of_direct_absorption_at_10_per_μm_eV": 1.78, "direct_absorption_at_589_nm_per_μm": 27, "efficiency_of_an_ideal_solar_cell_0.5_μm_thick_by_direct_absorption_percent": 22.8}, "structure": {"cell": {"a": 4.075, "b": 6.488, "c": 8.155, "alpha": 81.27, "beta": 76.55, "gamma": 88.7}, "sites": [["Bi", "1a", 0, 0, 0], ["Bi", "1a", 0.2358, 0.8245, 0.4938], ["Au", "1a", 0.4454, 0.6381, 0.832], ["Au", "1a", 0.8789, 0.5238, 0.1476], ["S", "1a", 0.399, 0.0976, 0.2182], ["S", "1a", 0.6474, 0.9846, 0.7462], ["S", "1a", 0.7786, 0.5762, 0.4246], ["S", "1a", 0.9816, 0.4106, 0.8818]], "relaxed_in": "r²SCAN+rVV10", "starting_structure": "a calculated one from the Alexandria database"}, "ground_state": {"method": "r²SCAN+rVV10", "program": "dft", "energy_above_hull_meV_per_atom": 99, "magnetic_order": "none"}, "notes_on_the_results": {"notes": ["Every transition is moved up by 0.32 eV, which without the coupling would make the least direct gap 1.43 eV, as in HSE06. The coupling narrows r²SCAN's least direct gap by 0.37 eV, to 0.73 eV, which the shift makes 1.05 eV. It narrows r²SCAN's band gap by 0.51 eV, and the same change turns the 1.35 eV in HSE06 into 0.85 eV.", "Some polarisation reaches 1 per μm at 1.05 eV, and at 1.23 eV all of them do, a spread of 0.18 eV. The first polarisation lies at 45° from a and the last at 46° from a, 89° apart.", "Up to 8 eV, the mean ε₂, smoothed by 0.1 eV, has a peak of 13 at 2.9 eV.", "Light of 589 nm lies above the direct gap, so the index there is the real part of a complex one, which we haven't tested and which can change fast with the wavelength. The mean index doesn't rise from 656 nm to 486, where it is 4.32 and 3.80, so it has no Abbe number.", "Sunlight (AM1.5G) offers 52.3 mA/cm² above the band gap of 0.85 eV, of which a film 500 nm thick on a mirror, with no reflection at its front, absorbs 44.3 by direct transitions. With only the radiative loss of a perfect absorber with that gap, a film's efficiency would be 22.8%.", "Without the coupling, by the same functional and shift, absorption would reach 1 per μm at 1.52 eV, which is 0.17 eV above its band gap of 1.35 eV; the spread between polarisations would be 0.37 eV; at 589 nm the absorption would be 7.6 per μm and the index 4.05; a film's efficiency would be 27.7%.", "The coupling could be strong enough here to have inverted the bands, which this crystal's symmetry wouldn't show. If it has, this isn't an ordinary insulator's spectrum.", "The remaining notes are on the crystal's structure and ground state.", "Another structure of this formula, one built by analogy with a form of AgBiS₂, in space group P3_221, lies 43 meV per atom below the crystal."]}, "run_times": {"this_property": ["r²SCAN single point, 2 runs (8 atoms): 7 s (54 k-points) and 19 s (192 k-points) on 4 vCPUs (AMD EPYC).", "r²SCAN single point with band energies (8 atoms, 54 k-points, bands at 187 k-points): 6 s on 16 vCPUs (AMD EPYC).", "r²SCAN single point with band energies (8 atoms, 54 k-points, bands at 44 k-points): 11 s on 4 vCPUs (AMD EPYC).", "HSE06 single point with band energies (8 atoms, 84 k-points, bands at 7 k-points): 45 s on 16 vCPUs (Intel Xeon).", "r²SCAN+SOC single point with band energies (8 atoms, 54 k-points, with a search for the band edges over many further k-points): 27 s on 16 vCPUs (Intel Xeon).", "r²SCAN+SOC ground state and band symmetries (8 atoms, 96 k-points): 71 s on 16 vCPUs (Intel Xeon).", "r²SCAN+SOC single point with independent-particle optics (8 atoms, 144 k-points, 1,152-point k-mesh for the optics, 168 bands): 5.3 min on 16 vCPUs (AMD EPYC).", "r²SCAN single point with independent-particle optics (8 atoms, 144 k-points, 1,152-point k-mesh for the optics, 84 bands): 61 s on 16 vCPUs (AMD EPYC).", "r²SCAN single point with independent-particle optics (8 atoms, 84 k-points, 84 bands, k·p interpolation between the k-points): 51 s on 4 vCPUs (AMD EPYC).", "Together these used 2.5 vCPU-hours."]}}